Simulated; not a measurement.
{"formula": "LaYSn6", "space_group": "P4/mmm", "property": "Bader charges", "method": {"name": "r²SCAN, with Bader's analysis of the density", "program": "our DFT code", "known_error": "In our tests on over 100 crystals, our DFT code's and VASP's mean charges of an element differed by 0.01 e in the median, and by about 0.3 e at most, in perchlorates, where our DFT code's match a calculation with all the electrons."}, "notes": ["A Bader charge is not an oxidation state: in a salt it's usually smaller, and in an alloy it also counts how the atoms share the space.", "Our own script averages the atoms' charges, and gives any maximum of the density on a bond between two like atoms of a non-metal or metalloid to those atoms.", "Electrons between the atoms, as in an electride, count as an atom's unless the density has a maximum there.", "The values leave out spin–orbit coupling.", "The remaining notes are on the crystal's structure and ground state.", "r²SCAN puts grey tin, the reference for Sn, about 0.1 eV per atom too far below white tin, the metal (against the real difference in Mehl et al., arXiv:2010.07168). So a metal's formation energy can be about 0.1 eV too high for each Sn atom, as our fit to measured intermetallics also finds, with a wide scatter. That changes its energy above the hull only where elemental Sn is a competing phase."], "values": {"mean_charges_e": {"La": 1.35, "Y": 1.57, "Sn": -0.49}, "mean_basin_volumes_Å3": {"La": 22.9, "Y": 17.2, "Sn": 29.0}}, "structure": {"cell": {"a": 4.766, "c": 9.43}, "sites": [["La", "1a", 0, 0, 0], ["Y", "1b", 0, 0, 0.5], ["Sn", "1c", 0.5, 0.5, 0], ["Sn", "1d", 0.5, 0.5, 0.5], ["Sn", "4i", 0, 0.5, 0.2568]], "relaxed_in": "r²SCAN", "starting_structure": "a calculated one from the Alexandria database"}, "ground_state": {"method": "r²SCAN", "program": "our DFT code", "energy_above_hull_meV_per_atom": 38, "magnetic_order": "none"}, "run_times": {"this_property": ["Our DFT code, r²SCAN single point with Bader charges (8 atoms, 432 k-points): 14 s on 4 vCPUs (AMD EPYC)."]}}